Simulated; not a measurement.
{"formula": "Zr3Sn", "space_group": "Pm-3n", "property": "vacancy", "of": {"defect": "Sn vacancy", "ends_as": "Zr on Sn's site beside a vacancy of Zr", "charge": 0}, "method": {"name": "r²SCAN supercell, relaxed in a fixed cell", "program": "dft", "known_error": "In 25 pure metals the vacancy's energy was 0.3 eV from the measured one on average and up to 1.1 eV off; no alloy or metallic compound was checked, and of magnetic compounds only two oxides, whose O vacancies were 0.3 and 0.9 eV too high."}, "notes": ["It is in a ferromagnetic supercell of 48 atoms that repeats every 9.8 Å.", "In the compound the chemical potential of Sn is at most its element's, and wherever it is lower, the vacancy costs less by as much.", "The values leave out spin–orbit coupling."], "caution": "The crystal's structure or ground state is in some doubt; see the notes after the results.", "values": {"formation_energy_with_its_atom_put_in_its_element_eV": 3.64, "the_same_with_no_atom_moved_eV": 4.4, "element_as": "grey Sn (space group Fd-3m)", "change_of_net_moment_muB": -4.6}, "structure": {"cell": {"a": 5.637}, "sites": [["Zr", "6c", 0.25, 0, 0.5], ["Sn", "2a", 0, 0, 0]], "relaxed_in": "r²SCAN", "starting_structure": "a calculated one from the Materials Project"}, "ground_state": {"method": "r²SCAN", "program": "dft", "energy_above_hull_meV_per_atom": 24, "magnetic_order": "ferromagnetic"}, "notes_on_the_results": {"notes": ["Relaxing moves the nearest atoms: 12 Zr by between 3.07 Å inwards and 0.04 Å outwards. One Zr atom moves into the empty site and leaves its own, so the defect is an antisite beside a vacancy of Zr. The distances that shorten by 0.4 Å or more, to under 3.6 Å, are 1 Zr–Zr from 6.30 to 3.07 Å, 1 Zr–Zr from 5.64 to 3.08 Å and 4 Zr–Zr from 5.27 to 3.09 Å.", "One Zr lies 6.5 Å away, about as far as the supercell reaches, yet its bond to one Zr, which is 5.6 Å from the defect, goes from 2.82 to 2.92 Å. So the distortion may be that of the defect and its copies together, and a lone one's may differ. Those distances are from the nearer of the moved atom's old and new sites. A learned potential (PET-OMat) gave DFT its first guess, and found no other low minimum by pushing the atoms around this vacancy. The potential also relaxed nearby atoms of other elements into the empty site. Only its lowest result was a further starting structure for DFT, with one Zr moved in from 3.2 Å away. That led to the lowest form. A form with the site still empty could persist behind a barrier, which wasn't calculated. Such a search can miss a still lower form. Also relaxed: the same site from its first guess, 0.73 eV higher (its largest move is Zr's 0.03 Å).", "The remaining notes are on the crystal's structure and ground state.", "DFT often gives a metal weak moments that the real one lacks, so this one's may not be real."]}, "run_times": {"this_property": ["The learned potential PET-OMat, relaxations of a supercell with a vacancy (47 atoms, 1 defect position): 25 s on 16 vCPUs (AMD EPYC).", "r²SCAN relaxation in a fixed cell (47 atoms, 18 k-points, spin-polarised, 5 steps): 98 s on 16 vCPUs (AMD EPYC).", "r²SCAN single point, 2 runs (8 atoms, spin-polarised): 9 s (108 k-points) and 2.2 min (864 k-points) on 4 vCPUs (AMD EPYC).", "r²SCAN single point, 2 runs (47 atoms, spin-polarised): 60 s (18 k-points) and 5.3 min (144 k-points) on 16 vCPUs (AMD EPYC).", "r²SCAN relaxation in a fixed cell, 2 runs (18 k-points, spin-polarised, 6 steps): 5.8 min (48 atoms) and 13 min (47 atoms) on 16 vCPUs (Intel Xeon).", "r²SCAN single point (47 atoms, 144 k-points, spin-polarised): 33 min on 16 vCPUs (Intel Xeon).", "r²SCAN single point, 2 runs (47 atoms, 18 k-points, spin-polarised): 12 to 13 min each on 4 vCPUs (Intel Xeon).", "Together these used 18 vCPU-hours.", "Its runs, timed or not, include those on the perfect crystal, but not any shared ones behind its element's energy.", "Besides those, the learned potential PET-OMat, relaxations with an atom of another element moved into the empty site: 5 min on 16 vCPUs (AMD EPYC), for 64 vacancies at once."]}}